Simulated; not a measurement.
{"material": "Fm-3m Al(111) on Pm-3m Ni₃Ge(111)", "family": "joints between two conductors", "design": {"substrate": "Ni3Ge", "film": "Al", "fit": 1}, "method": "One abrupt interface between two stoichiometric slabs in vacuum, at 0 K, with the film strained to the substrate. Indices are on the axes of each space group's standard setting. Each crystal was relaxed beforehand in r²SCAN+rVV10 in VASP. The learned potential PET-MAD ranked its faces and endings, and with D3 chose the arrangement, and but for magnetic metals and some other magnets set the film's thinning and inner displacements and each slab's far face, which DFT holds as they are. r²SCAN+rVV10 in our DFT code (PAW, 480 eV, dipole correction) relaxed up to 6 Å on each side of the interface, and the same atoms of each slab alone, for up to three pairs of endings. The values are those of the pair with the highest work of separation less the cost of its two cuts, which is the potential's less what the bare slabs gain in DFT.", "check_against_measurements": {"summary": "The works were compared with published values for 30 pairs. The 6 pairs of solid elements, whose values rest on estimated surface energies, were 0.27 J/m² off (root mean square), but the 24 of a metal on a carbide, nitride or boride, mostly measured as liquid drops and then raised by 28% (the median by which the solid metals' calculated surface energies exceed their liquids' measured surface tensions), were 1.3 J/m² too high on average, and their differences hardly beat predicting none (1.15 against 1.26 J/m²). The work functions of 41 faces, nearly all of elements, were 0.31 eV off, and 0.11 eV too low on average. Works between other compounds, and the distance, are unchecked. About a fifth of the library was added after this comparison: most of its magnets, ordered alloys and semimetals, every crystal of over 24 atoms, and those with Pr, Nd or a noble gas.", "properties": {"work of separation": {"bar": "missed, with an error in a change of 1.18 J/m², against a bar of 0.45 and 1.44 for predicting no change", "least_change_taken_as_resolved": "1.45 J/m²"}, "contact potential": {"bar": "missed, with an error in a change of 0.41 eV, against a bar of 0.30 and 0.82 for predicting no change", "least_change_taken_as_resolved": "0.45 eV"}}}, "warnings": ["Nothing tests how far the two crystals would react in time, or whether this interface could be grown. Other faces, endings or oxygen contents can give very different values."], "substrate": {"formula": "Ni3Ge", "space_group": "Pm-3m", "lattice_lengths_A": [3.523, 3.523, 3.523], "face": "(111)", "cells_in_the_ending": 1, "outer_planes_before_relaxing": "Ni₃Ge, Ni₃Ge at 2.0 Å", "on_the_relaxed_bare_face": "each element's outermost atom lies at a depth of 0.0 Å for Ge and 0.1 Å for Ni", "bare_work_function_eV": 5.05}, "film": {"formula": "Al", "space_group": "Fm-3m", "lattice_lengths_A": [3.978, 3.978, 3.978], "face": "(111)", "cells_in_the_ending": 1, "outer_planes_before_relaxing": "Al, Al at 2.3 Å", "note": "The lattice lengths are the unstrained crystal's, and the bare levels the strained film's.", "bare_work_function_eV": 4.18}, "fit": "3 cells of Al(111) on 1 of Ni₃Ge(111), with [11-2] along [10-1], in 21.5 Å² and 42 atoms; the film is strained by +2.3% and +2.3% in the plane and −1.6% along its normal", "values": {"work_of_separation_J_per_m2": 3.33, "shortest_distance_across_A": 2.35, "contact_potential_eV": -0.88}, "standard_errors": {}, "definitions": {"work_of_separation_J_per_m2": "The energy to part the interface into two relaxed slabs, with the film still strained.", "shortest_distance_across_A": "The shortest distance between an atom of the substrate and one of the film.", "contact_potential_eV": "The film's work function less the substrate's, on the bare faces that join."}, "search": ["the learned potential PET-MAD, with D3's dispersion, relaxed 32 placings, and has a work of separation of 3.48 J/m² for this one", "Ni₃Ge ends, before relaxing and in one cell of its face, in Ni₃Ge, Ni₃Ge at 2.0 Å"], "other_endings": [], "bonding": "shortest distance across 2.35 Å (Al–Ni, the film's atom first); contacts within 1.17 times their covalent radii and 0.7 Å of both atoms' shortest: Al–Ni 37.2 per nm² at 2.35–2.84 Å, Al–Ge 4.7 per nm² at 2.53 Å", "structure": {"cell_A": [[4.982, 0.0, 0.0], [-2.491, 4.315, 0.0], [0.0, 0.0, 38.4]], "symbols": "Ni Ni Ni Ge Ni Ni Ni Ge Ni Ni Ni Ge Ni Ni Ni Ge Ni Ni Ni Ge Ni Ni Ni Ge Al Al Al Al Al Al Al Al Al Al Al Al Al Al Al Al Al Al", "substrate_atoms": 24, "positions_from_the_learned_potential_A": [[-1.24, 3.6, 7.5], [0.0, 1.45, 7.5], [1.25, 3.6, 7.5], [2.49, 1.44, 7.39], [3.72, 0.72, 9.48], [2.49, 2.87, 9.49], [1.25, 0.73, 9.49], [0.0, 2.88, 9.48], [1.25, 2.16, 11.51], [2.49, 0.0, 11.5], [3.74, 2.16, 11.5], [0.0, 0.0, 11.51], [-1.25, 3.58, 13.54], [0.01, 1.44, 13.53], [1.24, 3.6, 13.54], [2.49, 1.45, 13.5], [3.73, 0.75, 15.54], [2.48, 2.87, 15.58], [1.28, 0.72, 15.54], [-0.0, 2.85, 15.59], [1.29, 2.08, 17.78], [0.05, 4.21, 17.62], [3.67, 2.13, 17.76], [0.02, 0.07, 17.4], [0.82, 3.72, 31.01], [1.65, 2.29, 28.73], [2.48, 3.73, 26.47], [0.82, 3.73, 24.21], [1.63, 2.28, 22.0], [2.45, 3.6, 19.78], [0.82, 0.85, 31.01], [-0.84, 3.73, 28.73], [2.48, 0.86, 26.47], [0.82, 0.86, 24.21], [-0.84, 3.75, 21.95], [2.48, 0.92, 19.71], [3.31, 2.29, 31.01], [4.14, 0.85, 28.73], [-0.01, 2.3, 26.47], [3.31, 2.3, 24.21], [4.15, 0.86, 21.93], [-0.04, 2.38, 19.73]], "relaxed_positions_A": [[-1.24, 3.6, 7.5], [0.0, 1.45, 7.5], [1.25, 3.6, 7.5], [2.49, 1.44, 7.39], [3.72, 0.72, 9.48], [2.49, 2.87, 9.49], [1.25, 0.73, 9.49], [0.0, 2.88, 9.48], [1.25, 2.16, 11.51], [2.49, 0.0, 11.5], [3.74, 2.16, 11.5], [0.0, 0.0, 11.51], [-1.25, 3.59, 13.55], [0.0, 1.44, 13.54], [1.24, 3.59, 13.55], [2.49, 1.44, 13.49], [3.71, 0.75, 15.55], [2.47, 2.86, 15.58], [1.28, 0.72, 15.55], [-0.01, 2.85, 15.62], [1.28, 2.06, 17.79], [0.06, 4.21, 17.67], [3.65, 2.15, 17.79], [0.01, 0.06, 17.39], [0.81, 3.75, 31.12], [1.64, 2.32, 28.83], [2.47, 3.76, 26.58], [0.81, 3.76, 24.32], [1.63, 2.33, 22.06], [2.47, 3.65, 19.82], [0.81, 0.87, 31.12], [-0.85, 3.76, 28.83], [2.47, 0.88, 26.58], [0.81, 0.88, 24.32], [-0.84, 3.78, 22.02], [2.48, 0.97, 19.76], [3.3, 2.31, 31.12], [4.13, 0.88, 28.83], [-0.02, 2.32, 26.58], [3.3, 2.32, 24.32], [4.15, 0.9, 22.01], [-0.02, 2.42, 19.75]], "largest_force_eV_per_A": 0.017}, "run_times": ["structure search with the learned potential PET-MAD and D3 (42 atoms): 69 s on 16 vCPUs (AMD EPYC).", "r²SCAN+rVV10 relaxation of a slab in our DFT code, 3 runs (18 to 42 atoms): 26 to 81 s each on 16 vCPUs (AMD EPYC, Intel Xeon).", "r²SCAN+rVV10 single point of a slab in our DFT code, 3 runs (18 to 42 atoms): 14 to 108 s each on 16 vCPUs (AMD EPYC, Intel Xeon)."]}